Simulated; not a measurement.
{"formula": "KSrCrO4", "space_group": "Pnma", "property": "orbital make-up of the electronic states", "method": {"name": "r²SCAN+U (U = 1 eV on Cr), with Löwdin's projections of the states", "program": "our DFT code", "known_error": "In our tests on eleven compounds of Cr to Ni, VASP's U, which acts on other orbitals than our DFT code's, gave the d states 1 to 9 points more of the valence edge, in one made the lowest empty state another band's, and moved the d states' centre up by up to 0.4 eV and the anion's p down by up to 0.6 in the five where those were compared, while another choice of orbitals often changes a share by 10 to 60% of itself."}, "notes": ["Our DFT code projects the states on free atoms' orbitals, made orthogonal by Löwdin's method, and our own script averages over energy, so counts and shares are approximate.", "A shell's centre is the mean energy of the middle 80% of its filled states, over all its element's atoms, and its marks are the means around their 10% and 90% points. Its count includes its share of the bonds, so a formally empty shell has one too.", "What a shell has below the lowest energy that is counted, as in the 2s bands of N, O and F, is left out, so its count can be short.", "Energies are from the valence-band top, and states are counted down to −12 eV, or −17 for K 3p. A shell may have gaps between its marks, so its centre is a mean and needn't be a level. Weight in a distant band can pull a mark far out, and the centre too.", "The U lowers the filled states of the shell that it acts on and raises the empty ones, so these figures depend on its size.", "The shares of the highest filled and the lowest empty state are means over any states that are degenerate with them. Those within 0.3 eV can differ, since a flatter band nearby can outweigh that state.", "The rest of the states lies in shells that aren't named, such as most elements' outer s, or in no orbital, as between the atoms. Most metals' empty p shells aren't projected on, so their neighbours' counts and shares take in part of that weight.", "The empty d shell of Sr is projected on for the shares, and not for the counts.", "The d shell of Sr is wide enough to take in part of the neighbours' states, so its weight in the filled states can be too high.", "The remaining notes are on the crystal's structure and ground state.", "r²SCAN+U can choose the wrong magnetic order, or give one to a crystal that really has none."], "caution": "The crystal's structure or ground state is in some doubt; see the notes after the results.", "values": {"filled_shells": {"K 3p": {"electrons_per_atom": 6.0, "centre_eV": -13.83, "lower_mark_eV": -13.9, "upper_mark_eV": -13.7}, "Cr 3d": {"electrons_per_atom": 4.0, "centre_eV": -5.24, "lower_mark_eV": -5.9, "upper_mark_eV": -1.8}, "O 2p": {"electrons_per_atom": 4.9, "centre_eV": -4.17, "lower_mark_eV": -5.6, "upper_mark_eV": -2.8}}, "shares_within_0.3_eV_of_the_valence_band_top_percent": {"O 2p": 47, "Cr 3d": 46, "Sr 4d": 2, "the rest": 5}, "shares_within_0.3_eV_of_the_conduction_band_bottom_percent": {"Cr 3d": 56, "O 2p": 36, "Sr 4d": 2, "the rest": 6}, "shares_of_the_highest_filled_state_percent": {"O 2p": 52, "Cr 3d": 44, "the rest": 4}, "shares_of_the_lowest_empty_state_percent": {"Cr 3d": 57, "O 2p": 33, "Sr 4d": 1, "the rest": 10}, "other_spins_edge_below_the_valence_band_top_eV": 2.41, "other_spins_edge_above_the_conduction_band_bottom_eV": 0.86, "top_and_bottom_have_opposite_spins": false}, "structure": {"cell": {"a": 7.418, "b": 5.746, "c": 9.977}, "sites": [["K", "4c", 0.1517, 0.25, 0.0801], ["Sr", "4c", 0.4973, 0.25, 0.8026], ["Cr", "4c", 0.2234, 0.25, 0.4173], ["O", "4c", 0.3111, 0.25, 0.5755], ["O", "4c", 0.4984, 0.25, 0.0637], ["O", "8d", 0.2091, 0.5102, 0.8309]], "relaxed_in": "r²SCAN+U (U = 1 eV on Cr)", "starting_structure": "a calculated one from the Materials Cloud three-dimensional crystals database, as copied in the data set Massive Atomic Diversity"}, "ground_state": {"method": "r²SCAN+U", "program": "our DFT code", "energy_above_hull_meV_per_atom": 6, "magnetic_order": "ferromagnetic", "kind_of_order_is_decided_in_this_method": false}, "notes_on_the_results": {"notes": ["The highest energy at which K 3p holds most of the states is −13.71 eV, and the next band begins 7.50 eV above that.", "The remaining notes are on the crystal's structure and ground state.", "The crystal lies 6 meV per atom above another structure of this formula, one built by analogy with a form of KSrVO₄, in space group P2_12_12_1.", "The magnetic order is undecided, since the lowest states are too close to rank with confidence.", "The gap depends on the order: in r²SCAN+U and on the same k-points, another state, with opposed spins and no net moment, has a gap that is 0.31 eV wider.", "The electrons with a U may settle in several states, and this is the lowest that a search found in this cell.", "In our tests on oxides of tetravalent or pentavalent Cr, so narrow a gap in r²SCAN with a U was typically a quarter of HSE06's. So it may be several times too narrow, though the only one that we could set against measurement was too wide."]}, "run_times": {"this_property": ["Our DFT code, r²SCAN+U single point with density of states, 2 runs (28 atoms, 60 k-points, 480-point k-mesh for the density of states, spin-polarised): 1.8 to 2.0 min each on 16 vCPUs (AMD EPYC).", "Of these, the runs added for the analysis of the shells (methods run: r²SCAN+U) used 28 vCPU-minutes.", "Of these, the runs added for the analysis of the band edges (methods run: r²SCAN+U) used 32 vCPU-minutes.", "A calculation may also rest on runs that weren't added for it."]}}